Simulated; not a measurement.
{"what": "the Mg 2p, O 1s and Si 2p XPS lines at a defect", "defect": "Mg in place of Si", "place": "3.2 Å from the electrode's outer plane at interface 1, in the amorphous SiO₂", "stack": "amorphous SiO₂ between Mo(110) electrodes with 1.8 more O per nm²", "series": ["XPS lines: Impurities in place of the oxide's cation at interface 1, in a stack of amorphous SiO₂ between Mo(110) electrodes with 1.8 more O per nm², by the element"], "model": "The clean cell has 210 atoms and an area of 112 Å², with sides of 10.3 and 10.9 Å. It repeats the electrode and the oxide with no vacuum, so it's a shorted capacitor with two interfaces, whose outer planes of metal are 19.5 Å apart. The electrode is 5 atomic planes of bcc Mo(110). It has r²SCAN's lattice. The oxide has 2 O atoms beyond its formula for each interface. The learned potential PET-MAD melted the oxide and cooled it over 19 ps to its bulk's density, with springs that kept the electrode whole, the silica fully bonded and the layers from mixing. r²SCAN took the lowest of 2 such stacks, tried 14 local disturbances on it (none of the last round lowered it by over 0.06 eV), and relaxed its atoms and period. It is one model, and a real interface has many structures. A barrier comes from a straight line through the oxide's inner potentials, extended towards the metal, though in a glass they can bend. ", "method": "XPS binding energies by ΔSCF in VASP 6.6.1, with plane waves to 420 eV and PAW potentials, in the meta-GGA r²SCAN, the meta-GGA LAK and the GGA PBEsol, each self-consistent. A binding energy is the total energy with one core electron taken from one atom, less the ground state's, with the atoms held. The valence electrons relax about the hole. The hole is spherical and has no spin, and the other core electrons are frozen, so there are no multiplets, spin–orbit splittings, satellites or widths. The structures were relaxed beforehand in our DFT code's r²SCAN. The runs have the one k-point (¼, ¼, 0), 0.2 eV of Gaussian smearing and no spin. The electron goes to the Fermi level, so the cell stays neutral. The hole's periodic images are removed by this study's own model of a Gaussian charge between grounded plates, with the oxide's calculated optical permittivity. The metal's electrons screen the hole, partly on its own atom, whose gain is counted in the bands within about 1 eV of the Fermi level. Holes are made only in the metal and within about 5.5 Å of it, since in so small a cell a further one and its images can pull the oxide's conduction band down to the Fermi level. The defect has the lowest form that a search found near its site, from starts that were built by rule or proposed by learned potentials. It's named as it was built, and its bonds show what it became. Only a few of the added and near atoms have a hole. Most near ones were picked for a bond to an added atom or for the largest change of their potential in our DFT code, so they aren't typical. The Fermi level sets its charge. Its own images are removed by that model too, with the static permittivity and a charge that is fitted to the far atoms' levels. The PAW files are Mg_GW, Mo_sv, O and Si_GW. Where mixing didn't settle, a run went on by direct minimisation, and any error from FEXCP is that first try's.", "known_errors": "Against measurements, this study's HSE06 values (r²SCAN's at metals) were off on average by 0.32 eV (28.4%) in 55 shifts of atoms at interfaces or defects (with the right sign in 50 of the 51 of 0.3 eV or more), 0.33 eV (12.1%) in 16 shifts between layers (with the right sign in 16 of the 16 of 0.3 eV or more) and 0.42 eV (42% of a typical shift of 1 eV) in 38 lines counted from another element's or from a metal's Fermi level. Our marks are 25% with nine right signs in ten for each of the first two groups, and 0.5 eV for the third. By those, the first misses. Without GeO₂'s values, whose miss led us to change Ge's PAW file, the first group was 0.29 eV (26.6%) off, and the first misses. 49 more measured values have no calculated one. A measured peak's assignment to a bonding is itself often inferred, and some were measured on another shell, as Ga's and Ge's 3d. Of the shifts in the first two groups, O's 12 were 0.50 eV (32.1%) off; Si's 36 were 0.20 eV (10.8%) off. As a test of the frozen core, HSE06's shifts between gas molecules were set against all-electron ΔSCF in PySCF: Mg 2p was, in one shift, 0.18 eV (11%) too large; O 1s was, on average over 15 shifts, 0.02 eV (1%) off; Si 2p was, on average over 5 shifts, 0.26 eV (12%) too large. The oxide's binding energies include this model's interface dipole, and are probably too high: against 18 measurements, such stacks' barriers for electrons in our DFT code's HSE06 were 0.8 eV off on average (25%) with oxidised interfaces and 1.3 eV (42%) with stoichiometric ones, mostly too low. In r²SCAN, in two stacks on Ru, a 4 × 4 mesh of k-points lowered the metal's line by 0.12 to 0.13 eV, which can be most of a metal atom's shift, and six of the oxide's by up to 0.06 eV (6% of a shift of 1 eV). In four stacks, twice the area moved eight of the oxide's lines by −0.07 to +0.12 eV. It raised most those whose hole draws part of an electron into the oxide, as happens where the barrier is low. ", "notes": ["With the defect, 14 bonds beyond the defect's own atoms have formed or broken, so the changes include a rearrangement of the stack."], "conventions": "A shift is positive where the binding energy is higher, and counts from a layer's mean line in the clean stack: O 1s and Si 2p from that of the amorphous SiO₂. A mean line is that of the layer's regular inner atoms, with their mean initial state and the mean screening of up to three of them. In the oxide they are those 3 to 5.5 Å from the metal, which screens them more than it would a thick film, and so unevenly that this zero is uncertain by a few tenths of an eV. A shift's initial-state part is that of the core's Kohn–Sham level in the ground state, and its final-state part is the rest, which comes from how the hole is screened. Each binding energy is calculated as a difference from the same line in a gas, and put on an absolute scale by the measured Mg 2p at 57.64 eV in Mg (as given in de Jesus Oliveira Araújo, J. Mol. Model., 32, 408, 2026), O 1s at 539.9 eV in H₂O (as given in Huang, J. Chem. Theory Comput., 20, 7990, 2024) and Si 2p at 107.3 eV in SiH₄ (as given in Ozaki, arXiv:1607.05544, 2016). A shift uses no measured value. Bader charges are our DFT code's, in r²SCAN, without the hole. Atoms keep their numbers in the clean stack. A depth counts from the plane that divides two layers, which an interface's own atoms can lie on either side of. Added atoms follow the last. A change is an atom's binding energy with the defect, less its own in the clean stack. Places in Å count from the defect's centre, with z across the layers.", "mean_lines_of_the_clean_stack": [{"line": "Si 2p", "layer": "amorphous SiO₂", "inner_atoms": 18, "of_which_a_hole_counts_in_the_mean": 3, "shift_eV": "the zero", "standard_deviation_of_their_initial_state_shifts_in_PBEsol_eV": 0.18, "part of the line that is screening by the other layers, in the continuum model, eV": -0.5}, {"line": "O 1s", "layer": "amorphous SiO₂", "inner_atoms": 30, "of_which_a_hole_counts_in_the_mean": 3, "shift_eV": "the zero", "O 1s binding energy from the Fermi level, eV": {"r²SCAN": 532.41, "LAK": 532.46, "PBEsol": 532.4}, "standard_deviation_of_their_initial_state_shifts_in_PBEsol_eV": 0.21, "part of the line that is screening by the other layers, in the continuum model, eV": -0.65}], "the_same_atoms_in_the_clean_stack": [{"atom": "O106", "place": "4.5 Å into the amorphous SiO₂ from the electrode's outer plane at interface 1", "bonds_angstrom": {"Si175": 1.656, "Si150": 1.662}, "bond_angles_degrees": [91], "bader_charge": -1.65, "O 1s shift, eV": {"r²SCAN": -0.38, "LAK": -0.37, "PBEsol": -0.36}, "parts_of_PBEsol's_shift_eV": {"initial_state": -0.38, "final_state": 0.02}, "O 1s binding energy from the Fermi level, eV": {"r²SCAN": 532.02, "LAK": 532.09, "PBEsol": 532.04}, "its_gain_of_electrons_with_the_hole_in_r²SCAN": 0.0}, {"atom": "Si150", "place": "4.5 Å into the amorphous SiO₂ from the electrode's outer plane at interface 1", "bonds_angstrom": {"O152": 1.613, "O88": 1.617, "O106": 1.662, "O191": 1.68}, "bader_charge": 3.33, "Si 2p shift, eV": {"r²SCAN": 0.05, "LAK": 0.06, "PBEsol": 0.02}, "parts_of_PBEsol's_shift_eV": {"initial_state": 0.2, "final_state": -0.18}, "Si 2p binding energy from the Fermi level, eV": {"r²SCAN": 103.75, "LAK": 103.92, "PBEsol": 103.45}, "its_gain_of_electrons_with_the_hole_in_r²SCAN": 0.03}], "with_the_defect": [{"place": "3.2 Å into the amorphous SiO₂ from the electrode's outer plane at interface 1", "new_bonds_angstrom": {"Mo7–O154": 2.3, "Mo72–O190": 2.17, "Mo73–O163": 2.52, "Mo75–O190": 2.14, "Mo76–O193": 2.04, "Mo79–O190": 2.04, "Mo80–O182": 2.33, "Mo80–O193": 2.06, "Si92–O191": 1.61, "O106–Mg211": 1.84, "O110–Mg211": 1.99, "Si161–O163": 1.72, "O190–Mg211": 1.96}, "broken_bonds_angstrom": {"Mo72–O193": 3.29, "Mo73–O110": 4.06, "Si92–O163": 3.69, "Si161–O190": 3.22}, "atoms_with_a_hole": [{"atom": "Mg211", "which": "added", "place": "3.2 Å into the amorphous SiO₂ from the electrode's outer plane at interface 1", "bonds_angstrom": {"O106": 1.843, "O190": 1.958, "O110": 1.991}, "bond_angles_degrees": [111, 113, 118], "bader_charge": 1.76, "Mg 2p binding energy from the Fermi level, eV": {"r²SCAN": 50.72, "LAK": 50.86, "PBEsol": 50.53}, "its_gain_of_electrons_with_the_hole_in_r²SCAN": 0.13}, {"atom": "O106", "which": "bonded to the added Mg", "place": "4.6 Å into the amorphous SiO₂ from the electrode's outer plane at interface 1", "bonds_angstrom": {"Si150": 1.569, "Mg211": 1.843}, "bond_angles_degrees": [123], "bader_charge": -1.66, "O 1s shift, eV": {"r²SCAN": -1.83, "LAK": -1.87, "PBEsol": -1.71}, "parts_of_PBEsol's_shift_eV": {"initial_state": -1.8, "final_state": 0.09}, "O 1s binding energy from the Fermi level, eV": {"r²SCAN": 530.57, "LAK": 530.58, "PBEsol": 530.7}, "its_gain_of_electrons_with_the_hole_in_r²SCAN": 0.0, "change_eV": {"r²SCAN": -1.45, "LAK": -1.5, "PBEsol": -1.34}, "parts_of_PBEsol's_change_eV": {"initial_state": -1.42, "final_state": 0.08}}, {"atom": "Si150", "which": "3.0 Å from the defect's centre", "place": "4.5 Å into the amorphous SiO₂ from the electrode's outer plane at interface 1", "bonds_angstrom": {"O106": 1.569, "O88": 1.633, "O191": 1.658, "O152": 1.67}, "bader_charge": 3.35, "parts_of_PBEsol's_shift_eV": {"final_state": 0.07}, "Si 2p binding energy from the Fermi level, eV": {"r²SCAN": 103.15, "LAK": 103.29, "PBEsol": 102.97}, "its_gain_of_electrons_with_the_hole_in_r²SCAN": 0.0, "change_eV": {"r²SCAN": -0.6, "LAK": -0.63, "PBEsol": -0.48}, "parts_of_PBEsol's_change_eV": {"initial_state": -0.74, "final_state": 0.26}}], "near_atoms_angstrom": {"Mg211": [0.0, 0.0, 0.0], "O106": [1.12, 0.06, 1.46], "O190": [0.75, 0.4, -1.76], "O110": [-1.71, 0.95, 0.36], "Si161": [-2.25, 1.43, -1.23], "Si150": [2.68, -0.02, 1.33], "O193": [0.88, -2.27, -1.86], "Mo72": [-1.0, 0.15, -3.03], "O152": [3.02, -1.35, 0.38], "Si167": [-3.29, 0.55, 0.78], "O191": [3.24, 1.39, 0.64], "O108": [-0.53, -1.41, 3.28], "Mo79": [1.7, -0.83, -3.09], "O185": [-3.34, -1.0, 1.18], "Mo75": [1.37, 1.94, -3.12], "O163": [-3.83, 1.02, -0.68], "O183": [-2.29, 3.06, -1.44]}, "PBEsol's initial-state changes of the near atoms' lines, with no hole, eV": {"O106 1s": -1.42, "O190 1s": 0.15, "O110 1s": 0.23, "Si161 2p": -0.17, "Si150 2p": -0.74, "O193 1s": 0.17, "Mo72 3d": 0.01, "O152 1s": -0.15, "Si167 2p": 0.1, "O191 1s": 0.1, "O108 1s": 0.09, "Mo79 3d": 0.24, "O185 1s": 0.25, "Mo75 3d": 0.44, "O163 1s": -0.06, "O183 1s": 0.06}}], "agreement_of_the_functionals_on_the_changes": {"margin": 0.1, "all methods": {"on_each_atom's_sign": {"agree": 2, "disagree": 0}, "on_each_pair's_order": {"agree": 1, "disagree": 0}}, "LAK against r²SCAN": {"on_each_atom's_sign": {"agree": 2, "disagree": 0}, "on_each_pair's_order": {"agree": 1, "disagree": 0}, "mean_difference": -0.04, "mean_absolute_difference_as_percent_of_the_mean_size": 3.9, "mean_absolute_difference_in_changes_between_atoms_as_percent_of_their_mean_size": 2.4}, "PBEsol against r²SCAN": {"on_each_atom's_sign": {"agree": 2, "disagree": 0}, "on_each_pair's_order": {"agree": 1, "disagree": 0}, "mean_difference": 0.115, "mean_absolute_difference_as_percent_of_the_mean_size": 11.2, "mean_absolute_difference_in_changes_between_atoms_as_percent_of_their_mean_size": 1.2}}, "median minutes for one hole on 32 CPUs, with each functional starting from the last one's orbitals": {"PBEsol": 11.1, "r²SCAN": 6.2, "LAK": 6.1}, "run_times": ["single points of the ground state in VASP, in PBEsol, then r²SCAN, then LAK, 2 runs (210 atoms): 1,301 to 1,497 s each on 32 vCPUs (AMD EPYC, Intel Xeon).", "single points with a core hole in VASP, in PBEsol, then r²SCAN, then LAK, 10 runs (210 atoms): 772 to 1,712 s each on 32 vCPUs (AMD EPYC, Intel Xeon)."]}